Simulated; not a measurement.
{"material": "Sn on 3C-SiC(110)", "family": "contacts to silicon carbide", "design": {"semiconductor": "3C-SiC", "face": "(110)", "contact": "Sn"}, "name": "Sn on 3C-SiC(110)", "semiconductor": "3C-SiC", "semiconductor_face": "(110)", "contact": "Sn", "contact_structure": "white tin", "contact_space_group": "I4_1/amd", "spin": "none, so any magnetic order is left out", "terminating_element": null, "segregated_element": null, "method": "Periodic cells of alternating semiconductor and contact, each with two interfaces and its own orientation of the contact, which takes the strain. The learned potential PET-MAD chose each cell's endings and arrangement. Our DFT code then relaxed all but the semiconductor's middle in r²SCAN (PAW, 480 eV). A barrier joins r²SCAN's Fermi level to the bulk's HSE06 band edges through the electrostatic potential in that middle, with spin–orbit coupling in the valence edge. It and the interface energy are means of the cell's two interfaces. The interface energy is against the bulk semiconductor and the strained contact, whose strain energy is the learned potential's, at the chemical potentials given, which are in the middle of any range that is left free, and against the pure element for any added atoms. That with no reservoir has each cell at the potentials that favour it least, of those that the two crystals allow. A relaxation has settled once its forces are under 0.12 eV/Å and the next step promises under 0.03 eV, or once they are under 0.35 eV/Å and two steps have gained under 0.03 eV.", "check_against_measurements": {"summary": "This method failed its comparison with measurements on such contacts. Against 8 published barriers of cleanly laid or reacted contacts on bare 6H-SiC, it was 0.39 eV off (root mean square), and 0.18 eV too high on average. Seven more, on oxygen-covered 3C-SiC, were 0.71 eV too low. Over all 15, the difference between two contacts was 0.51 eV off, which is worse than the 0.41 eV of predicting none, and had the right sign in only 12 of 23 pairs that differ by 0.2 eV or more. Most compounds, and interface energies, are unchecked. The calculated gaps are 0.11 to 0.14 eV under the measured ones in Hara's thesis (Kyoto University). So these values are this method's, and aren't known to be a real contact's.", "properties": {}}, "notes": ["every interface is clean and at 0 K; the search lets the outer 3 to 4 Å of each crystal mix, which for a reactive metal can take up most or all of the contact, as that may be only 11 Å thick", "the search is short and can miss the lowest arrangement, and the barriers have no image lowering or band bending", "the k-mesh is shifted to leave out the zone's centre, so states at a band's very edge aren't sampled; a negative barrier means that the Fermi level lies in the band, and its size is rough", "VASP supplied the band edges' small steps from the k-mesh to the true extrema, and the spin–orbit shift"], "electron_barrier_eV": 0.43, "hole_barrier_eV": 1.79, "hse06_band_gap_eV": 2.22, "interface_energy_J_per_m2": 1.99, "interface_energy_with_no_reservoir_J_per_m2": 1.99, "values_are": "means over the cells", "cells_without_a_result": 0, "barrier_standard_error_eV": 0.16, "barrier_standard_error_is": "from the 0.27 eV by which such a contact's cells usually scatter", "chemical_potentials_against_the_elements_eV": {"Si": -0.36, "C": -0.36, "Sn": 0.0}, "cells": [{"contact_face": "(110)", "contact_strains_percent": [4.6, -3.4], "area_angstrom2": 53.6, "formula": "C48Si48Sn32", "electron_barrier_eV": 0.4, "hole_barrier_eV": 1.82, "interface_energy_J_per_m2": 1.78, "k_mesh": [4, 4, 1], "largest_force_eV_per_angstrom": 0.077, "relaxation_settled": true, "thickest_mixed_layer_angstrom": 0.0, "contact_atoms": 32, "contact_atoms_over_3.6_angstrom_from_the_semiconductors": 24, "structure_from_the_learned_potential": {"lattice_angstrom": [[6.157, 0.0, 0.0], [0.0, 8.707, 0.0], [0.753, -4.346, 35.152]], "species": ["Sn", "Sn", "Sn", "Sn", "Sn", "Sn", "Sn", "Sn", "C", "C", "C", "C", "Si", "Si", "Si", "Si", "C", "C", "C", "C", "Si", "Si", "Si", "Si", "Si", "C", "Si", "C", "Si", "C", "Si", "C", "Si", "C", "Si", "C", "Si", "C", "Si", "C", "Si", "C", "Si", "C", "Si", "C", "Si", "C", "Si", "C", "Si", "C", "Si", "C", "Si", "C", "Si", "C", "Si", "C", "Si", "C", "Si", "C", "Si", "C", "Si", "C", "Si", "C", "Si", "C", "Si", "C", "Si", "C", "Si", "C", "Si", "C", "Si", "C", "Si", "C", "Si", "C", "Si", "C", "Si", "Si", "Si", "Si", "C", "C", "C", "C", "Si", "Si", "Si", "Si", "C", "C", "C", "C", "Sn", "Sn", "Sn", "Sn", "Sn", "Sn", "Sn", "Sn", "Sn", "Sn", "Sn", "Sn", "Sn", "Sn", "Sn", "Sn", "Sn", "Sn", "Sn", "Sn", "Sn", "Sn", "Sn", "Sn"], "cartesian_positions_angstrom": [[2.441, 7.035, -12.466], [5.52, 7.035, -12.466], [0.724, 2.703, -12.484], [3.803, 2.703, -12.484], [0.426, 4.702, -10.24], [2.66, 0.344, -10.24], [3.505, 4.702, -10.24], [5.738, 0.344, -10.24], [2.964, 7.612, -8.473], [6.043, 7.612, -8.473], [0.113, 3.261, -8.474], [3.191, 3.261, -8.474], [1.429, 6.562, -8.445], [1.648, 2.208, -8.446], [4.727, 2.208, -8.447], [4.507, 6.563, -8.445], [1.54, 5.436, -6.934], [4.617, 1.084, -6.934], [1.538, 1.082, -6.934], [4.619, 5.436, -6.934], [6.141, -0.005, -6.939], [3.064, -0.005, -6.939], [3.094, 4.35, -6.938], [0.015, 4.349, -6.938], [4.625, 6.533, -5.386], [3.071, 3.265, -5.393], [4.611, 2.18, -5.386], [3.085, 7.619, -5.393], [1.546, 6.533, -5.386], [6.15, 3.265, -5.393], [1.533, 2.179, -5.387], [6.164, 7.619, -5.393], [0.0, 0.0, -3.848], [4.618, 5.442, -3.848], [0.0, 4.354, -3.848], [4.618, 1.088, -3.848], [3.079, 0.0, -3.848], [1.539, 5.442, -3.848], [3.079, 4.354, -3.848], [1.539, 1.088, -3.848], [1.539, 2.177, -2.309], [0.0, 7.619, -2.309], [1.539, 6.531, -2.309], [0.0, 3.265, -2.309], [4.618, 2.177, -2.309], [3.079, 7.619, -2.309], [4.618, 6.531, -2.309], [3.079, 3.265, -2.309], [3.079, 4.354, -0.77], [1.539, 1.088, -0.77], [3.079, 0.0, -0.77], [1.539, 5.442, -0.77], [6.157, 4.354, -0.77], [4.618, 1.088, -0.77], [6.157, 0.0, -0.77], [4.618, 5.442, -0.77], [4.618, 6.531, 0.77], [3.079, 3.265, 0.77], [4.618, 2.177, 0.77], [3.079, 7.619, 0.77], [1.539, 6.531, 0.77], [0.0, 3.265, 0.77], [1.539, 2.177, 0.77], [0.0, 7.619, 0.77], [0.0, 0.0, 2.309], [4.618, 5.442, 2.309], [0.0, 4.354, 2.309], [4.618, 1.088, 2.309], [3.079, 0.0, 2.309], [1.539, 5.442, 2.309], [3.079, 4.354, 2.309], [1.539, 1.088, 2.309], [1.539, 2.177, 3.848], [0.0, 7.619, 3.848], [1.539, 6.531, 3.848], [0.0, 3.265, 3.848], [4.618, 2.177, 3.848], [3.079, 7.619, 3.848], [4.618, 6.531, 3.848], [3.079, 3.265, 3.848], [3.085, 4.355, 5.387], [1.533, 1.088, 5.392], [3.072, 0.001, 5.388], [1.546, 5.442, 5.391], [0.006, 4.355, 5.387], [4.611, 1.087, 5.392], [-0.006, 0.001, 5.387], [4.624, 5.442, 5.392], [1.524, 6.524, 6.939], [1.553, 2.17, 6.939], [4.632, 2.17, 6.939], [4.603, 6.524, 6.939], [3.079, 3.256, 6.932], [-0.002, 7.612, 6.934], [0.0, 3.257, 6.933], [3.077, 7.611, 6.934], [0.105, 0.025, 8.45], [6.049, 4.38, 8.445], [2.97, 4.379, 8.445], [3.184, 0.025, 8.45], [4.726, 1.079, 8.473], [1.648, 1.079, 8.474], [1.428, 5.43, 8.47], [4.506, 5.43, 8.47], [4.228, 6.875, 10.232], [1.149, 6.875, 10.232], [1.96, 2.524, 10.235], [5.038, 2.524, 10.235], [2.254, 0.524, 12.471], [5.333, 0.524, 12.471], [3.988, 4.857, 12.454], [0.909, 4.857, 12.454], [0.618, 2.52, 14.45], [3.697, 2.52, 14.45], [2.082, 6.872, 14.448], [5.16, 6.872, 14.448], [1.141, 0.348, 16.544], [4.219, 0.348, 16.544], [2.678, 4.719, 16.538], [-0.401, 4.719, 16.538], [1.893, 2.547, 18.591], [4.972, 2.547, 18.591], [3.434, 6.884, 18.604], [0.355, 6.884, 18.604], [2.92, 0.352, 20.688], [-0.159, 0.352, 20.688], [4.396, 4.7, 20.691], [1.317, 4.7, 20.691]]}, "structure_relaxed_in_r2scan": {"lattice_angstrom": [[6.157, 0.0, 0.0], [0.0, 8.707, 0.0], [0.709, -4.37, 34.935]], "species": ["Sn", "Sn", "Sn", "Sn", "Sn", "Sn", "Sn", "Sn", "C", "C", "C", "C", "Si", "Si", "Si", "Si", "C", "C", "C", "C", "Si", "Si", "Si", "Si", "Si", "C", "Si", "C", "Si", "C", "Si", "C", "Si", "C", "Si", "C", "Si", "C", "Si", "C", "Si", "C", "Si", "C", "Si", "C", "Si", "C", "Si", "C", "Si", "C", "Si", "C", "Si", "C", "Si", "C", "Si", "C", "Si", "C", "Si", "C", "Si", "C", "Si", "C", "Si", "C", "Si", "C", "Si", "C", "Si", "C", "Si", "C", "Si", "C", "Si", "C", "Si", "C", "Si", "C", "Si", "C", "Si", "Si", "Si", "Si", "C", "C", "C", "C", "Si", "Si", "Si", "Si", "C", "C", "C", "C", "Sn", "Sn", "Sn", "Sn", "Sn", "Sn", "Sn", "Sn", "Sn", "Sn", "Sn", "Sn", "Sn", "Sn", "Sn", "Sn", "Sn", "Sn", "Sn", "Sn", "Sn", "Sn", "Sn", "Sn"], "cartesian_positions_angstrom": [[2.481, 7.069, -12.383], [5.56, 7.069, -12.383], [0.721, 2.796, -12.461], [3.8, 2.796, -12.461], [0.459, 4.694, -10.245], [2.694, 0.342, -10.224], [3.538, 4.694, -10.245], [5.772, 0.342, -10.224], [2.94, 7.61, -8.469], [6.018, 7.611, -8.469], [0.126, 3.259, -8.483], [3.205, 3.259, -8.483], [1.402, 6.561, -8.454], [1.663, 2.202, -8.46], [4.741, 2.202, -8.46], [4.481, 6.561, -8.453], [1.537, 5.436, -6.934], [4.613, 1.084, -6.934], [1.534, 1.084, -6.934], [4.615, 5.435, -6.934], [6.133, -0.007, -6.938], [3.055, -0.007, -6.939], [3.094, 4.347, -6.942], [0.016, 4.347, -6.943], [4.624, 6.529, -5.392], [3.068, 3.266, -5.392], [4.608, 2.177, -5.391], [3.085, 7.62, -5.389], [1.546, 6.529, -5.392], [6.146, 3.266, -5.392], [1.529, 2.177, -5.392], [6.164, 7.619, -5.389], [0.0, 0.0, -3.848], [4.618, 5.442, -3.848], [0.0, 4.354, -3.848], [4.618, 1.088, -3.848], [3.079, 0.0, -3.848], [1.539, 5.442, -3.848], [3.079, 4.354, -3.848], [1.539, 1.088, -3.848], [1.539, 2.177, -2.309], [0.0, 7.619, -2.309], [1.539, 6.531, -2.309], [0.0, 3.265, -2.309], [4.618, 2.177, -2.309], [3.079, 7.619, -2.309], [4.618, 6.531, -2.309], [3.079, 3.265, -2.309], [3.079, 4.354, -0.77], [1.539, 1.088, -0.77], [3.079, 0.0, -0.77], [1.539, 5.442, -0.77], [6.157, 4.354, -0.77], [4.618, 1.088, -0.77], [6.157, 0.0, -0.77], [4.618, 5.442, -0.77], [4.618, 6.531, 0.77], [3.079, 3.265, 0.77], [4.618, 2.177, 0.77], [3.079, 7.619, 0.77], [1.539, 6.531, 0.77], [0.0, 3.265, 0.77], [1.539, 2.177, 0.77], [0.0, 7.619, 0.77], [0.0, 0.0, 2.309], [4.618, 5.442, 2.309], [0.0, 4.354, 2.309], [4.618, 1.088, 2.309], [3.079, 0.0, 2.309], [1.539, 5.442, 2.309], [3.079, 4.354, 2.309], [1.539, 1.088, 2.309], [1.539, 2.177, 3.848], [0.0, 7.619, 3.848], [1.539, 6.531, 3.848], [0.0, 3.265, 3.848], [4.618, 2.177, 3.848], [3.079, 7.619, 3.848], [4.618, 6.531, 3.848], [3.079, 3.265, 3.848], [3.085, 4.353, 5.392], [1.529, 1.089, 5.393], [3.069, -0.0, 5.393], [1.546, 5.443, 5.392], [0.007, 4.353, 5.392], [4.608, 1.089, 5.394], [-0.01, -0.0, 5.393], [4.625, 5.443, 5.392], [1.516, 6.525, 6.943], [1.556, 2.17, 6.944], [4.635, 2.17, 6.945], [4.594, 6.525, 6.942], [3.077, 3.259, 6.936], [-0.005, 7.615, 6.938], [-0.001, 3.259, 6.936], [3.074, 7.616, 6.938], [0.127, 0.025, 8.466], [6.024, 4.383, 8.457], [2.946, 4.384, 8.457], [3.205, 0.025, 8.466], [4.746, 1.084, 8.484], [1.667, 1.084, 8.485], [1.404, 5.433, 8.475], [4.483, 5.433, 8.475], [4.22, 6.871, 10.236], [1.141, 6.871, 10.236], [1.978, 2.514, 10.256], [5.056, 2.514, 10.256], [2.228, 0.601, 12.493], [5.307, 0.601, 12.493], [4.011, 4.897, 12.423], [0.933, 4.897, 12.423], [0.574, 2.522, 14.462], [3.653, 2.522, 14.462], [2.075, 6.85, 14.445], [5.153, 6.85, 14.445], [1.198, 0.379, 16.481], [4.277, 0.379, 16.481], [2.74, 4.749, 16.494], [-0.338, 4.749, 16.494], [1.966, 2.577, 18.513], [5.045, 2.577, 18.513], [3.502, 6.896, 18.535], [0.424, 6.896, 18.535], [2.853, 0.352, 20.531], [-0.226, 0.352, 20.531], [4.363, 4.664, 20.565], [1.285, 4.664, 20.565]]}}, {"contact_face": "(211)", "contact_strains_percent": [4.3, -5.4], "area_angstrom2": 53.6, "formula": "C52Si52Sn28", "electron_barrier_eV": 0.46, "hole_barrier_eV": 1.76, "interface_energy_J_per_m2": 2.08, "k_mesh": [6, 4, 1], "largest_force_eV_per_angstrom": 0.07, "relaxation_settled": true, "thickest_mixed_layer_angstrom": 0.0, "contact_atoms": 28, "contact_atoms_over_3.6_angstrom_from_the_semiconductors": 20, "structure_from_the_learned_potential": {"lattice_angstrom": [[-6.157, 0.0, 0.0], [-3.079, -8.707, 0.0], [0.771, -4.547, 35.175]], "species": ["Sn", "Sn", "Sn", "Sn", "Sn", "Sn", "Sn", "Sn", "C", "C", "C", "Si", "C", "Si", "Si", "Si", "Si", "Si", "C", "Si", "C", "Si", "C", "C", "C", "C", "C", "C", "Si", "Si", "Si", "Si", "Si", "C", "Si", "C", "Si", "C", "Si", "C", "Si", "C", "Si", "C", "Si", "C", "Si", "C", "Si", "C", "Si", "C", "Si", "C", "Si", "C", "Si", "C", "Si", "C", "Si", "C", "Si", "C", "Si", "C", "Si", "C", "Si", "C", "Si", "C", "Si", "C", "Si", "C", "Si", "C", "Si", "C", "Si", "C", "Si", "C", "Si", "C", "Si", "C", "Si", "C", "Si", "C", "Si", "C", "Si", "C", "Si", "Si", "Si", "C", "C", "C", "C", "Si", "Si", "C", "C", "Si", "Si", "Si", "C", "C", "Sn", "Sn", "Sn", "Sn", "Sn", "Sn", "Sn", "Sn", "Sn", "Sn", "Sn", "Sn", "Sn", "Sn", "Sn", "Sn", "Sn", "Sn", "Sn", "Sn"], "cartesian_positions_angstrom": [[-4.183, -6.242, -14.575], [-5.604, -1.943, -14.526], [-2.077, -3.921, -14.124], [-6.66, -8.201, -14.094], [-7.291, -6.243, -11.826], [-1.94, -1.9, -11.84], [-4.974, -1.781, -11.672], [-4.206, -6.129, -11.674], [-4.499, -7.645, -10.032], [-1.655, -3.287, -10.034], [-4.747, -3.264, -9.989], [-6.262, -4.339, -9.996], [-7.577, -7.606, -10.002], [-6.059, -8.687, -10.001], [-9.106, -8.675, -9.984], [-3.204, -4.314, -9.973], [-1.552, -2.186, -8.491], [-4.603, -6.542, -8.477], [-3.078, -1.097, -8.482], [-7.678, -6.528, -8.475], [-6.152, -5.449, -8.477], [-4.639, -2.175, -8.463], [-6.161, -1.088, -8.472], [-3.08, -5.448, -8.471], [-1.532, -3.267, -6.94], [-4.626, -7.622, -6.935], [-7.703, -7.618, -6.934], [-4.61, -3.263, -6.928], [-6.165, -8.706, -6.931], [-6.148, -4.35, -6.929], [-3.085, -8.704, -6.925], [-3.074, -4.352, -6.925], [-7.696, -6.53, -5.388], [-6.158, -1.089, -5.39], [-4.619, -6.53, -5.389], [-3.079, -1.089, -5.393], [-4.617, -2.175, -5.385], [-6.157, -5.441, -5.393], [-1.538, -2.177, -5.391], [-3.078, -5.443, -5.39], [-6.157, -4.354, -3.848], [-7.696, -7.619, -3.848], [-3.079, -4.354, -3.848], [-4.618, -7.619, -3.848], [-3.079, 0.0, -3.848], [-4.618, -3.265, -3.848], [0.0, 0.0, -3.848], [-1.539, -3.265, -3.848], [-4.618, -2.177, -2.309], [-6.157, -5.442, -2.309], [-1.539, -2.177, -2.309], [-3.079, -5.442, -2.309], [-4.618, -6.531, -2.309], [-3.079, -1.088, -2.309], [-7.696, -6.531, -2.309], [-6.157, -1.088, -2.309], [-3.079, 0.0, -0.77], [-4.618, -3.265, -0.77], [0.0, 0.0, -0.77], [-1.539, -3.265, -0.77], [-3.079, -4.354, -0.77], [-4.618, -7.619, -0.77], [-6.157, -4.354, -0.77], [-7.696, -7.619, -0.77], [-4.618, -6.531, 0.77], [-3.079, -1.088, 0.77], [-7.696, -6.531, 0.77], [-6.157, -1.088, 0.77], [-1.539, -2.177, 0.77], [-3.079, -5.442, 0.77], [-4.618, -2.177, 0.77], [-6.157, -5.442, 0.77], [-3.079, -4.354, 2.309], [-4.618, -7.619, 2.309], [-6.157, -4.354, 2.309], [-7.696, -7.619, 2.309], [0.0, 0.0, 2.309], [-1.539, -3.265, 2.309], [-3.079, 0.0, 2.309], [-4.618, -3.265, 2.309], [-1.539, -2.177, 3.848], [-3.079, -5.442, 3.848], [-4.618, -2.177, 3.848], [-6.157, -5.442, 3.848], [-7.696, -6.531, 3.848], [-6.157, -1.088, 3.848], [-4.618, -6.531, 3.848], [-3.079, -1.088, 3.848], [0.005, 0.002, 5.385], [-1.547, -3.268, 5.393], [-3.072, 0.001, 5.388], [-4.623, -3.266, 5.393], [-6.164, -4.351, 5.386], [-7.689, -7.621, 5.398], [-3.084, -4.355, 5.389], [-4.613, -7.62, 5.387], [-4.638, -6.53, 6.923], [-4.602, -2.173, 6.935], [-1.527, -2.192, 6.937], [-6.16, -1.096, 6.929], [-6.164, -5.444, 6.932], [-3.072, -1.098, 6.935], [-3.078, -5.454, 6.937], [-7.709, -6.543, 6.952], [-3.195, -8.671, 8.432], [-4.514, -3.255, 8.455], [-4.733, -7.618, 8.448], [-6.041, -4.325, 8.445], [-2.996, -4.342, 8.458], [-6.249, -8.698, 8.457], [-7.801, -7.651, 8.491], [-1.435, -3.294, 8.493], [-1.16, -1.758, 10.122], [-4.912, -6.117, 10.124], [-4.195, -1.93, 10.308], [-8.041, -6.254, 10.304], [-3.235, -4.018, 12.508], [-7.854, -8.437, 12.558], [-5.573, -6.453, 12.982], [-1.01, -1.999, 13.026], [-5.451, -3.778, 14.574], [-3.889, -8.089, 14.667], [-3.445, -1.436, 14.758], [-8.054, -5.748, 14.747], [-1.709, -3.146, 16.648], [-6.336, -7.474, 16.632], [-5.764, -0.878, 17.013], [-4.217, -5.23, 16.973], [-4.098, -2.713, 18.802], [-2.541, -7.024, 18.768], [-2.139, -0.389, 19.002], [-6.666, -4.772, 19.01]]}, "structure_relaxed_in_r2scan": {"lattice_angstrom": [[-6.157, 0.0, 0.0], [-3.079, -8.707, 0.0], [0.833, -4.69, 34.972]], "species": ["Sn", "Sn", "Sn", "Sn", "Sn", "Sn", "Sn", "Sn", "C", "C", "C", "Si", "C", "Si", "Si", "Si", "Si", "Si", "C", "Si", "C", "Si", "C", "C", "C", "C", "C", "C", "Si", "Si", "Si", "Si", "Si", "C", "Si", "C", "Si", "C", "Si", "C", "Si", "C", "Si", "C", "Si", "C", "Si", "C", "Si", "C", "Si", "C", "Si", "C", "Si", "C", "Si", "C", "Si", "C", "Si", "C", "Si", "C", "Si", "C", "Si", "C", "Si", "C", "Si", "C", "Si", "C", "Si", "C", "Si", "C", "Si", "C", "Si", "C", "Si", "C", "Si", "C", "Si", "C", "Si", "C", "Si", "C", "Si", "C", "Si", "C", "Si", "Si", "Si", "C", "C", "C", "C", "Si", "Si", "C", "C", "Si", "Si", "Si", "C", "C", "Sn", "Sn", "Sn", "Sn", "Sn", "Sn", "Sn", "Sn", "Sn", "Sn", "Sn", "Sn", "Sn", "Sn", "Sn", "Sn", "Sn", "Sn", "Sn", "Sn"], "cartesian_positions_angstrom": [[-4.234, -6.128, -14.516], [-5.72, -1.883, -14.416], [-2.26, -3.858, -14.073], [-6.735, -8.16, -14.024], [-7.33, -6.218, -11.823], [-1.87, -1.863, -11.833], [-4.89, -1.784, -11.654], [-4.213, -6.156, -11.663], [-4.5, -7.662, -10.022], [-1.638, -3.289, -10.043], [-4.726, -3.27, -9.986], [-6.246, -4.341, -10.003], [-7.582, -7.592, -10.003], [-6.072, -8.684, -9.999], [-9.099, -8.688, -9.996], [-3.193, -4.33, -9.99], [-1.549, -2.189, -8.494], [-4.597, -6.545, -8.476], [-3.076, -1.098, -8.479], [-7.675, -6.523, -8.473], [-6.146, -5.45, -8.474], [-4.635, -2.179, -8.461], [-6.155, -1.094, -8.469], [-3.078, -5.446, -8.465], [-1.529, -3.268, -6.939], [-4.623, -7.623, -6.932], [-7.701, -7.62, -6.932], [-4.607, -3.266, -6.923], [-6.161, -8.71, -6.933], [-6.145, -4.354, -6.932], [-3.084, -8.709, -6.93], [-3.07, -4.356, -6.927], [-7.696, -6.533, -5.39], [-6.156, -1.088, -5.389], [-4.618, -6.532, -5.39], [-3.077, -1.09, -5.391], [-4.615, -2.177, -5.387], [-6.156, -5.442, -5.391], [-1.536, -2.18, -5.394], [-3.077, -5.444, -5.387], [-6.157, -4.354, -3.848], [-7.696, -7.619, -3.848], [-3.079, -4.354, -3.848], [-4.618, -7.619, -3.848], [-3.079, 0.0, -3.848], [-4.618, -3.265, -3.848], [0.0, 0.0, -3.848], [-1.539, -3.265, -3.848], [-4.618, -2.177, -2.309], [-6.157, -5.442, -2.309], [-1.539, -2.177, -2.309], [-3.079, -5.442, -2.309], [-4.618, -6.531, -2.309], [-3.079, -1.088, -2.309], [-7.696, -6.531, -2.309], [-6.157, -1.088, -2.309], [-3.079, 0.0, -0.77], [-4.618, -3.265, -0.77], [0.0, 0.0, -0.77], [-1.539, -3.265, -0.77], [-3.079, -4.354, -0.77], [-4.618, -7.619, -0.77], [-6.157, -4.354, -0.77], [-7.696, -7.619, -0.77], [-4.618, -6.531, 0.77], [-3.079, -1.088, 0.77], [-7.696, -6.531, 0.77], [-6.157, -1.088, 0.77], [-1.539, -2.177, 0.77], [-3.079, -5.442, 0.77], [-4.618, -2.177, 0.77], [-6.157, -5.442, 0.77], [-3.079, -4.354, 2.309], [-4.618, -7.619, 2.309], [-6.157, -4.354, 2.309], [-7.696, -7.619, 2.309], [0.0, 0.0, 2.309], [-1.539, -3.265, 2.309], [-3.079, 0.0, 2.309], [-4.618, -3.265, 2.309], [-1.539, -2.177, 3.848], [-3.079, -5.442, 3.848], [-4.618, -2.177, 3.848], [-6.157, -5.442, 3.848], [-7.696, -6.531, 3.848], [-6.157, -1.088, 3.848], [-4.618, -6.531, 3.848], [-3.079, -1.088, 3.848], [0.004, 0.001, 5.389], [-1.547, -3.266, 5.391], [-3.071, 0.002, 5.391], [-4.624, -3.262, 5.394], [-6.164, -4.353, 5.389], [-7.691, -7.618, 5.397], [-3.085, -4.353, 5.392], [-4.612, -7.617, 5.386], [-4.637, -6.529, 6.923], [-4.603, -2.16, 6.935], [-1.527, -2.189, 6.937], [-6.164, -1.088, 6.931], [-6.161, -5.444, 6.928], [-3.071, -1.089, 6.934], [-3.08, -5.449, 6.937], [-7.71, -6.542, 6.955], [-3.183, -8.676, 8.455], [-4.524, -3.232, 8.459], [-4.718, -7.613, 8.457], [-6.045, -4.323, 8.45], [-3.016, -4.334, 8.466], [-6.238, -8.696, 8.472], [-7.786, -7.644, 8.503], [-1.445, -3.3, 8.49], [-1.212, -1.77, 10.132], [-4.876, -6.092, 10.1], [-4.241, -1.917, 10.325], [-8.003, -6.23, 10.316], [-3.088, -3.902, 12.404], [-7.916, -8.358, 12.53], [-5.58, -6.51, 12.867], [-0.884, -2.016, 13.012], [-5.364, -3.936, 14.422], [-3.943, -8.079, 14.683], [-3.487, -1.525, 14.658], [-8.102, -5.724, 14.82], [-1.697, -3.119, 16.551], [-6.373, -7.485, 16.552], [-5.75, -0.921, 16.965], [-4.25, -5.304, 16.903], [-4.022, -2.759, 18.664], [-2.546, -7.031, 18.661], [-2.196, -0.379, 18.891], [-6.707, -4.737, 18.908]]}}, {"contact_face": "(110)", "contact_strains_percent": [4.1, -2.9], "area_angstrom2": 53.6, "formula": "C48Si48Sn32", "electron_barrier_eV": 0.43, "hole_barrier_eV": 1.79, "interface_energy_J_per_m2": 2.1, "k_mesh": [6, 4, 1], "largest_force_eV_per_angstrom": 0.092, "relaxation_settled": true, "thickest_mixed_layer_angstrom": 0.0, "contact_atoms": 32, "contact_atoms_over_3.6_angstrom_from_the_semiconductors": 24, "structure_from_the_learned_potential": {"lattice_angstrom": [[-6.157, 0.0, 0.0], [-3.079, -8.707, 0.0], [-2.584, -0.132, 35.778]], "species": ["Sn", "Sn", "Sn", "Sn", "Sn", "Sn", "Sn", "Sn", "C", "C", "Si", "Si", "Si", "C", "C", "Si", "C", "C", "Si", "C", "C", "Si", "Si", "Si", "Si", "C", "Si", "C", "Si", "C", "Si", "C", "Si", "C", "Si", "C", "Si", "C", "Si", "C", "Si", "C", "Si", "C", "Si", "C", "Si", "C", "Si", "C", "Si", "C", "Si", "C", "Si", "C", "Si", "C", "Si", "C", "Si", "C", "Si", "C", "Si", "C", "Si", "C", "Si", "C", "Si", "C", "Si", "C", "Si", "C", "Si", "C", "Si", "C", "Si", "C", "Si", "C", "Si", "C", "Si", "C", "Si", "Si", "Si", "C", "C", "C", "Si", "C", "Si", "C", "C", "Si", "Si", "Si", "C", "C", "Sn", "Sn", "Sn", "Sn", "Sn", "Sn", "Sn", "Sn", "Sn", "Sn", "Sn", "Sn", "Sn", "Sn", "Sn", "Sn", "Sn", "Sn", "Sn", "Sn", "Sn", "Sn", "Sn", "Sn"], "cartesian_positions_angstrom": [[-5.887, -8.368, -13.027], [-7.35, -4.045, -12.923], [-3.655, -6.105, -12.677], [-5.215, -1.635, -12.639], [-3.482, -4.079, -10.31], [-8.87, -8.426, -10.28], [-6.479, -3.959, -10.128], [-5.771, -8.304, -10.131], [-2.963, -1.114, -8.488], [-3.19, -5.461, -8.498], [-7.799, -6.518, -8.458], [-1.412, -2.148, -8.445], [-4.522, -2.158, -8.46], [-6.041, -1.077, -8.457], [-6.28, -5.445, -8.446], [-4.736, -6.492, -8.432], [-4.616, -3.273, -6.939], [-7.692, -7.626, -6.936], [-3.09, -4.362, -6.952], [-1.54, -3.267, -6.931], [-4.62, -7.626, -6.93], [-6.144, -8.72, -6.935], [-9.218, -8.705, -6.933], [-6.175, -4.355, -6.922], [-7.689, -6.529, -5.388], [-6.163, -1.088, -5.393], [-4.612, -6.529, -5.384], [-3.085, -1.091, -5.393], [-4.624, -2.176, -5.388], [-6.151, -5.442, -5.387], [-1.545, -2.175, -5.385], [-3.072, -5.442, -5.4], [-6.157, -4.354, -3.848], [-7.696, -7.619, -3.848], [-3.079, -4.354, -3.848], [-4.618, -7.619, -3.848], [-3.079, 0.0, -3.848], [-4.618, -3.265, -3.848], [0.0, 0.0, -3.848], [-1.539, -3.265, -3.848], [-4.618, -2.177, -2.309], [-6.157, -5.442, -2.309], [-1.539, -2.177, -2.309], [-3.079, -5.442, -2.309], [-4.618, -6.531, -2.309], [-3.079, -1.088, -2.309], [-7.696, -6.531, -2.309], [-6.157, -1.088, -2.309], [-3.079, 0.0, -0.77], [-4.618, -3.265, -0.77], [0.0, 0.0, -0.77], [-1.539, -3.265, -0.77], [-3.079, -4.354, -0.77], [-4.618, -7.619, -0.77], [-6.157, -4.354, -0.77], [-7.696, -7.619, -0.77], [-4.618, -6.531, 0.77], [-3.079, -1.088, 0.77], [-7.696, -6.531, 0.77], [-6.157, -1.088, 0.77], [-1.539, -2.177, 0.77], [-3.079, -5.442, 0.77], [-4.618, -2.177, 0.77], [-6.157, -5.442, 0.77], [-3.079, -4.354, 2.309], [-4.618, -7.619, 2.309], [-6.157, -4.354, 2.309], [-7.696, -7.619, 2.309], [0.0, 0.0, 2.309], [-1.539, -3.265, 2.309], [-3.079, 0.0, 2.309], [-4.618, -3.265, 2.309], [-1.539, -2.177, 3.848], [-3.079, -5.442, 3.848], [-4.618, -2.177, 3.848], [-6.157, -5.442, 3.848], [-7.696, -6.531, 3.848], [-6.157, -1.088, 3.848], [-4.618, -6.531, 3.848], [-3.079, -1.088, 3.848], [0.007, 0.002, 5.388], [-1.545, -3.266, 5.393], [-3.074, 0.001, 5.384], [-4.625, -3.27, 5.392], [-6.163, -4.354, 5.389], [-7.69, -7.62, 5.386], [-3.084, -4.352, 5.385], [-4.612, -7.62, 5.399], [-7.715, -6.532, 6.922], [-1.523, -2.176, 6.935], [-4.605, -2.192, 6.935], [-3.082, -1.097, 6.929], [-3.081, -5.445, 6.931], [-6.152, -1.097, 6.936], [-4.629, -6.541, 6.952], [-6.156, -5.453, 6.94], [-6.278, -8.674, 8.433], [-7.819, -7.624, 8.444], [-1.425, -3.254, 8.46], [-2.953, -4.328, 8.445], [-6.066, -4.337, 8.46], [-3.179, -8.698, 8.456], [-4.505, -3.297, 8.485], [-4.729, -7.645, 8.494], [-4.224, -1.779, 10.123], [-8.013, -6.132, 10.12], [-1.156, -1.886, 10.28], [-4.99, -6.253, 10.294], [-6.765, -3.789, 12.618], [-5.235, -8.242, 12.613], [-2.584, -6.257, 12.95], [-4.247, -1.868, 13.016], [-6.459, -6.76, 14.893], [-9.102, -8.838, 14.579], [-1.88, -2.415, 14.88], [-4.402, -4.525, 14.589], [-5.666, -2.991, 16.937], [-2.022, -5.042, 16.728], [-4.133, -7.338, 16.954], [-3.557, -0.686, 16.741], [-7.77, -7.606, 18.988], [-0.944, -1.101, 18.804], [-3.137, -3.253, 18.981], [-5.594, -5.435, 18.812], [-7.414, -4.429, 21.068], [-3.779, -6.6, 21.022], [-5.9, -8.818, 21.041], [-5.26, -2.294, 21.028]]}, "structure_relaxed_in_r2scan": {"lattice_angstrom": [[-6.157, 0.0, 0.0], [-3.079, -8.707, 0.0], [-2.612, -0.209, 35.593]], "species": ["Sn", "Sn", "Sn", "Sn", "Sn", "Sn", "Sn", "Sn", "C", "C", "Si", "Si", "Si", "C", "C", "Si", "C", "C", "Si", "C", "C", "Si", "Si", "Si", "Si", "C", "Si", "C", "Si", "C", "Si", "C", "Si", "C", "Si", "C", "Si", "C", "Si", "C", "Si", "C", "Si", "C", "Si", "C", "Si", "C", "Si", "C", "Si", "C", "Si", "C", "Si", "C", "Si", "C", "Si", "C", "Si", "C", "Si", "C", "Si", "C", "Si", "C", "Si", "C", "Si", "C", "Si", "C", "Si", "C", "Si", "C", "Si", "C", "Si", "C", "Si", "C", "Si", "C", "Si", "C", "Si", "Si", "Si", "C", "C", "C", "Si", "C", "Si", "C", "C", "Si", "Si", "Si", "C", "C", "Sn", "Sn", "Sn", "Sn", "Sn", "Sn", "Sn", "Sn", "Sn", "Sn", "Sn", "Sn", "Sn", "Sn", "Sn", "Sn", "Sn", "Sn", "Sn", "Sn", "Sn", "Sn", "Sn", "Sn"], "cartesian_positions_angstrom": [[-5.957, -8.364, -12.951], [-7.537, -4.223, -12.874], [-3.89, -6.069, -12.507], [-5.212, -1.659, -12.542], [-3.496, -4.036, -10.258], [-8.876, -8.42, -10.296], [-6.505, -3.968, -10.165], [-5.759, -8.308, -10.101], [-2.951, -1.112, -8.472], [-3.188, -5.469, -8.499], [-7.79, -6.513, -8.467], [-1.407, -2.16, -8.461], [-4.507, -2.15, -8.452], [-6.033, -1.08, -8.472], [-6.28, -5.427, -8.454], [-4.747, -6.496, -8.441], [-4.613, -3.272, -6.932], [-7.688, -7.624, -6.936], [-3.09, -4.365, -6.948], [-1.543, -3.265, -6.925], [-4.617, -7.619, -6.922], [-6.135, -8.714, -6.93], [-9.214, -8.704, -6.939], [-6.179, -4.346, -6.926], [-7.686, -6.529, -5.392], [-6.163, -1.087, -5.393], [-4.609, -6.529, -5.386], [-3.086, -1.089, -5.388], [-4.623, -2.177, -5.39], [-6.148, -5.44, -5.388], [-1.547, -2.175, -5.388], [-3.069, -5.442, -5.394], [-6.157, -4.354, -3.848], [-7.696, -7.619, -3.848], [-3.079, -4.354, -3.848], [-4.618, -7.619, -3.848], [-3.079, 0.0, -3.848], [-4.618, -3.265, -3.848], [0.0, 0.0, -3.848], [-1.539, -3.265, -3.848], [-4.618, -2.177, -2.309], [-6.157, -5.442, -2.309], [-1.539, -2.177, -2.309], [-3.079, -5.442, -2.309], [-4.618, -6.531, -2.309], [-3.079, -1.088, -2.309], [-7.696, -6.531, -2.309], [-6.157, -1.088, -2.309], [-3.079, 0.0, -0.77], [-4.618, -3.265, -0.77], [0.0, 0.0, -0.77], [-1.539, -3.265, -0.77], [-3.079, -4.354, -0.77], [-4.618, -7.619, -0.77], [-6.157, -4.354, -0.77], [-7.696, -7.619, -0.77], [-4.618, -6.531, 0.77], [-3.079, -1.088, 0.77], [-7.696, -6.531, 0.77], [-6.157, -1.088, 0.77], [-1.539, -2.177, 0.77], [-3.079, -5.442, 0.77], [-4.618, -2.177, 0.77], [-6.157, -5.442, 0.77], [-3.079, -4.354, 2.309], [-4.618, -7.619, 2.309], [-6.157, -4.354, 2.309], [-7.696, -7.619, 2.309], [0.0, 0.0, 2.309], [-1.539, -3.265, 2.309], [-3.079, 0.0, 2.309], [-4.618, -3.265, 2.309], [-1.539, -2.177, 3.848], [-3.079, -5.442, 3.848], [-4.618, -2.177, 3.848], [-6.157, -5.442, 3.848], [-7.696, -6.531, 3.848], [-6.157, -1.088, 3.848], [-4.618, -6.531, 3.848], [-3.079, -1.088, 3.848], [0.011, 0.002, 5.392], [-1.543, -3.263, 5.394], [-3.069, 0.001, 5.387], [-4.624, -3.266, 5.39], [-6.161, -4.354, 5.392], [-7.686, -7.616, 5.388], [-3.084, -4.352, 5.39], [-4.608, -7.618, 5.397], [-7.714, -6.526, 6.928], [-1.515, -2.166, 6.938], [-4.594, -2.185, 6.934], [-3.077, -1.089, 6.923], [-3.078, -5.442, 6.93], [-6.144, -1.091, 6.937], [-4.627, -6.542, 6.954], [-6.151, -5.447, 6.942], [-6.281, -8.679, 8.45], [-7.812, -7.609, 8.456], [-1.413, -3.238, 8.473], [-2.936, -4.327, 8.458], [-6.054, -4.324, 8.462], [-3.167, -8.687, 8.468], [-4.489, -3.295, 8.479], [-4.722, -7.648, 8.504], [-4.195, -1.796, 10.123], [-8.02, -6.126, 10.146], [-1.148, -1.876, 10.311], [-4.979, -6.213, 10.281], [-6.733, -3.796, 12.522], [-5.377, -8.226, 12.473], [-2.662, -6.394, 12.912], [-4.244, -1.833, 12.989], [-6.469, -6.772, 14.796], [-9.21, -8.88, 14.574], [-1.887, -2.504, 14.806], [-4.429, -4.539, 14.485], [-5.684, -2.92, 16.87], [-2.021, -5.043, 16.644], [-4.15, -7.297, 16.988], [-3.626, -0.605, 16.612], [-7.72, -7.538, 18.864], [-0.954, -1.07, 18.734], [-3.096, -3.238, 18.824], [-5.614, -5.336, 18.711], [-7.493, -4.404, 21.047], [-3.811, -6.71, 20.84], [-5.94, -8.842, 21.031], [-5.206, -2.349, 20.911]]}}], "run_times": ["structure search with the learned potential PET-MAD, 3 runs (128 to 132 atoms): 519 to 688 s each on 16 vCPUs (AMD EPYC, Intel Xeon).", "r²SCAN relaxation in our DFT code, 3 runs (128 to 132 atoms): 150 to 362 s each on 16 vCPUs (Intel Xeon).", "r²SCAN single point in our DFT code (128 atoms): 401 s on 16 vCPUs (Intel Xeon).", "r²SCAN single point in our DFT code, 2 runs (128 to 132 atoms): 126 to 314 s each on 16 vCPUs (AMD EPYC, Intel Xeon)."]}